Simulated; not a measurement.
{"formula": "(O2)PdF5", "space_group": "P1", "property": "surface energy and work function", "of": {"face": "(0 1 3)", "terminations": ["F (out of O2PdF5), with PdF4 (out of O2PdF5) at 1.94 Å and O2PdF5 at 3.90 Å beneath it as cut", "O2F (out of O2PdF5), with O2PdF4 (out of O2PdF5) at 1.95 Å and O2PdF5 at 3.93 Å beneath it as cut"]}, "method": {"name": "r²SCAN+rVV10 on a slab", "program": "dft", "known_error": "In our r²SCAN tests on four faces of Fe and Ni, work functions were 0.25 to 1.0 eV too low, and Fe's mean surface energy matched measurement; other magnets' are untested."}, "notes": ["The slab was started in the crystal's magnetic order, and no other was tried at the face.", "The surface stress is rough: in our test on one face of a metal, it went from 0.8 to 1.9 N/m with the mesh and the thickness.", "Layers, chains or molecules can stay where the learned potential left them, with forces under the limit, so the outer atoms' moves are unsure.", "The moments are sizes, for each element's outermost atoms, however deep those lie. Each is within a sphere whose radius is about 0.4 of its atom's shortest bond, so a change in that bond at the face changes the value by that alone.", "The cut isn't flat, but goes round some atoms.", "The cut breaks no bond between nearest neighbours.", "The slab's two sides differ, so its energy and stress are their means, and any pair of numbers is in the order of the terminations.", "The slab is bare and stoichiometric. A learned potential (PET-OMat) chose its cut and starting positions, from which r²SCAN+rVV10 relaxed it, with its middle held. A reconstruction may have been missed, and no other thickness was tried.", "The remaining notes are on the crystal's structure and ground state.", "r²SCAN+rVV10 can give a metal moments that are too large, or that the real one lacks, and can choose the wrong order."], "caution": "Some of these results are doubtful; see the notes after them.", "values": {"mean_surface_energy_J_per_m2": 0.28, "work_function_eV": [9.68, 7.73], "mean_tensile_surface_stress_averaged_over_directions_N_per_m": -0.2, "outer_atoms_move_out_from_slab_middle_A": [{"F": -0.01}, {"F": -0.03, "O": {"least": 0.12, "greatest": 0.23}}], "moment_within_spheres_of_topmost_atoms_μB": [{"O": 0.36}, {"O": 0.47}], "their_moment_within_spheres_in_the_crystal_μB": [{"O": 0.33}, {"O": 0.33}]}, "structure": {"cell": {"a": 3.874, "b": 4.838, "c": 6.399, "alpha": 69.34, "beta": 72.41, "gamma": 66.64}, "sites": [["Pd", "1a", 0, 0, 0], ["O", "1a", 0.2206, 0.5025, 0.4955], ["O", "1a", 0.5139, 0.5071, 0.4951], ["F", "1a", 0.1412, 0.5672, 0.1495], ["F", "1a", 0.1803, 0.9358, 0.7062], ["F", "1a", 0.495, -0.027, 0.0373], ["F", "1a", 0.8214, 0.0658, 0.2938], ["F", "1a", 0.8602, 0.4312, 0.8488]], "relaxed_in": "r²SCAN+rVV10", "starting_structure": "a calculated one from the Alexandria database", "slab": {"atoms": 48, "thickness_A": 12.0, "surface_cell": {"a": 3.87, "b": 13.1, "gamma": 90.2}}}, "ground_state": {"method": "r²SCAN+rVV10", "program": "dft", "energy_above_hull_meV_per_atom": 0, "magnetic_order": "ferromagnetic", "kind_of_order_is_decided_in_this_method": false}, "notes_on_the_results": {"notes": ["The work function lies outside the usual range, so it may be wrong.", "Relaxing moves O atoms by up to 1.0 Å, so the values are of a face that has rearranged, and may no longer end as it was cut.", "Another cut of this face gives 0.26 J/m², as the mean of its two sides.", "The remaining notes are on the crystal's structure and ground state.", "The magnetic order is undecided, since the lowest states are too close to rank with confidence.", "The crystal's O₂ or O₃ groups have unpaired electrons, which r²SCAN+rVV10 spreads into a band. The superoxides of K, Rb and Cs are really insulators (Kováčik et al., 2012, arXiv:1206.1423), and this crystal may well be one too."]}, "run_times": {"this_property": ["The learned potential PET-OMat, first guess at the structure, which DFT may not use (8 atoms): 12 s on 4 vCPUs (AMD EPYC).", "The learned potential PET-OMat, screening and relaxations of candidate slabs, 4 runs (at most 96 atoms): from 1.9 min (1 face) to 6.8 min (13 faces) on 16 vCPUs (AMD EPYC), summing to 15 min.", "r²SCAN+rVV10 relaxation in a fixed cell, 5 runs (spin-polarised, cell with vacuum): from 48 s (24 atoms, 60 k-points, 7 steps) to 13 min (32 atoms, 50 k-points, 16 steps) on 16 vCPUs, summing to 32 min.", "r²SCAN+rVV10 single point, 8 runs (spin-polarised): from 46 s (8 atoms, 2,310 k-points) to 11 min (48 atoms, 70 k-points, cell with vacuum) on 16 vCPUs, summing to 31 min.", "Together these used 21 vCPU-hours.", "These runs were for 5 cuts of its faces together."]}}